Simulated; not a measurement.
{"formula": "CuFe(NO)(CN)5", "space_group": "I4mm", "property": "band gap", "method": {"name": "HSE06, without phonons or spin–orbit coupling", "program": "dft", "known_error": "In our tests on nine magnetic oxides of copper, HSE06's gap was always wider than the measured one, by 1.4 eV on average."}, "notes": ["Whether the gap is direct is judged in the zone of the magnetic cell, which is twice as large as the crystal's primitive cell and folds its bands.", "If this gap lies between the filled and the empty d levels of Fe, HSE06 may overstate it, since in pyrite it sets such levels over 1 eV farther apart than GW does (Zhang and Jiang, 2021, Front. Chem. 9, 747972).", "Excitations within a partly filled d shell can absorb light far below this gap.", "The remaining notes are on the crystal's structure and ground state.", "r²SCAN can choose the wrong magnetic order, or give one to a crystal that really has none."], "values": {"band_gap_eV": 3.93, "gap_type": "direct", "least_direct_gap_eV": 3.93, "sizes_of_the_largest_moments_within_atomic_spheres_μB": {"Cu": 0.79}}, "structure": {"cell": {"a": 7.081, "c": 10.929}, "sites": [["Cu", "2a", 0, 0, 0], ["Fe", "2a", 0, 0, 0.481], ["C", "2a", 0, 0, 0.3044], ["C", "8c", 0.1908, 0.1908, 0.4711], ["O", "2a", 0, 0, 0.7342], ["N", "2a", 0, 0, 0.1986], ["N", "2a", 0, 0, 0.6311], ["N", "8c", 0.194, 0.194, 0.9748]], "relaxed_in": "r²SCAN", "starting_structure": "a calculated one from the Materials Project"}, "ground_state": {"method": "r²SCAN", "program": "dft", "energy_above_hull_meV_per_atom": 553, "band_gap_eV": 1.9, "magnetic_order": "antiferromagnetic"}, "notes_on_the_results": {"notes": ["The remaining notes are on the crystal's structure and ground state.", "The spins lie 7.1 Å or more apart and hardly couple, so they would be paramagnetic at all but the lowest temperatures."]}, "run_times": {"this_property": ["HSE06 single point with band energies (28 atoms, 15 k-points, bands at 5 k-points, spin-polarised): 2.5 min on 16 vCPUs (AMD EPYC)."]}}